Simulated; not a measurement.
{"formula": "Ba3SnTeS4", "space_group": "Cmcm", "property": "point defect", "of": {"defect": "K on Ba's site", "site": ["Ba", "8f", 0, 0.3456, 0.0164]}, "method": {"name": "r²SCAN+rVV10 supercell at one k-point, searched from several starting structures in PBEsol, corrected for its size, and set against HSE06's band edges", "program": "VASP 6.6.1, with our DFT code for the band edges and the permittivity, and pydefect 0.10.1 for the correction", "known_error": "Twenty-four acceptors' levels were 0.26 eV from measured ones on average, and mostly too deep, and localised holes were up to 0.8 eV too deep; formation energies were 0.5 eV off for Schottky and Frenkel pairs, nearly all in halides, and a like calculation of neutral oxygen vacancies was 0.8 eV off."}, "notes": ["The remaining notes are on the crystal's structure and ground state.", "The gap in r²SCAN+rVV10 is typically 20 to 30% too narrow, by our tests.", "With spin–orbit coupling a gap in r²SCAN+rVV10 is usually too narrow, so it needn't be nearer the real one than the gap without."], "caution": "Some of these results are doubtful; see the notes after them.", "structure": {"cell": {"a": 6.968, "b": 16.442, "c": 9.795}, "sites": [["Ba", "4c", 0, 0.0498, 0.25], ["Ba", "8f", 0, 0.3456, 0.0164], ["Sn", "4c", 0, 0.8162, 0.25], ["Te", "4c", 0, 0.504, 0.25], ["S", "8f", 0, 0.1068, 0.5475], ["S", "8g", 0.2264, 0.2313, 0.25]], "relaxed_in": "r²SCAN+rVV10", "starting_structure": "a calculated one from the Open Quantum Materials Database"}, "values": {"host_band_gap_eV": 2.76, "stable_charges": [0, -1], "further_charges_may_be_stable": true, "transition_levels": [{"charges": "0/-1", "above_valence_band_eV": 0.68, "below_conduction_band_eV": 2.08, "kind": "hole localised at the defect"}], "formation_energy_with_fermi_level_at_valence_band_top_eV": {"0": 0.64, "-1": 1.32}, "formation_energy_with_fermi_level_in_mid_gap_eV": -0.06, "growth_for_these_energies": {"favours_the_defect": "most", "chemical_potentials_from_elements_at_0_K_eV": {"K": -2.0, "Ba": -4.18}, "in_equilibrium_with": ["the phases into which the crystal would decompose, in its place", "solid BaS from the Materials Project", "solid Ba₇Sn₃S₁₃ from the Materials Project", "solid Ba₂SnTe₂S₂ (structure by analogy)", "solid K₂Te₃ from the Materials Project", "solid K₂SnTe₃ from the Materials Project"]}, "unpaired_electrons": {"0": 1, "-1": 0}, "capture_of_a_carrier": {"charge_before": 0, "captures": "electron", "zero_phonon_line_eV": 2.08, "relaxation_energy_eV": 0.83, "mean_phonon_energy_meV": 12, "huang_rhys_factor": 70.1, "classical_barrier_to_nonradiative_capture_eV": 0.47, "emission_peak_if_radiative_eV": 1.25, "emission_width_at_300_K_eV": 0.49}}, "ground_state": {"method": "r²SCAN+rVV10", "program": "our DFT code", "energy_above_hull_meV_per_atom": 10, "magnetic_order": "none"}, "notes_on_the_results": {"notes": ["Charges from +1 to −1 were calculated, in a supercell of 54 atoms whose images lie 9.8 Å apart. There, at one mean-value k-point, away from Γ, VASP relaxed nine defect structures with PBEsol, and then, with r²SCAN+rVV10, the best at each charge that the defect held. A relaxation stops, often at its first step in the second functional, once it is predicted to gain under 4 meV more in the first or 8 meV in the second, and that gain is counted. One that runs out of steps may have up to 50 meV left. The size correction (after Kumagai and Oba) uses a static permittivity of 13 to 27 by axis. Of two sites it is on the one that is lowest at a charge of −1, by 0.14 eV in PBEsol. Its other charges were started only there, and on another site its levels may differ.", "Aligned by the mean electrostatic potential, HSE06's valence-band top lies 0.31 eV below r²SCAN+rVV10's, and its conduction-band bottom 0.21 eV above r²SCAN+rVV10's, whose gap is 2.23 eV with the supercell's settings. These values leave out spin–orbit coupling, which narrows the ground state's gap by 0.13 eV. Unless it is said below, a deep level stays put while those edges move, so its depth changes by that edge's shift.", "At the level (0/−1) the hole is localised on a pair of Te that were 4.82 Å apart. Its energy is taken from the orbital that it empties, in the distorted cell with that orbital filled, since r²SCAN would spread it out, and moves with the valence-band top from r²SCAN to HSE06. It isn't known whether the defect can turn positive, since no starting structure put a second hole into the first one's distortion.", "At a charge of −1, it has 7 S at 3.45 to 4.02 Å, 2 Te at 3.48 to 3.60 Å and 1 Sn at 3.70 Å, where Ba had 7 S at 3.36 to 3.98 Å, 2 Te at 3.47 to 3.60 Å and 1 Sn at 3.73 Å. At a charge of 0 the defect has the localised hole. It is shared by two Te, which close from 4.82 to 3.98 Å and hold 43% of its orbital each.", "These energies put the crystal 10 meV per atom above its competing phases of other formulas, which is within the functional's error, so it is taken as level with them, which narrows the chemical potentials' range or fixes them.", "At a charge of 0 the defect can capture an electron from the conduction-band bottom, which frees 2.08 eV. The atoms then move, by 11.5 amu^½ Å in mass-weighted distance, and give 0.83 eV to phonons, so the emission peaks at 1.25 eV. Of that relaxation, 0.19 eV is the correction for the cell's size, mostly for the ions' polarisation beyond it. The motion and its forces are only those within the cell. By the forces that set off that motion, the phonons' mean energy is 12 meV, and so the Huang–Rhys factor is 70. That makes the band 0.23 eV wide at half its height in the cold, and 0.49 eV at 300 K. The two states' parabolas cross 0.47 eV up, which is the classical barrier to capture without light. Any error in HSE06's gap passes into these energies. Stiff modes rule the phonons' mean energy, so the Huang–Rhys factor is a lower bound. The electron is taken from its band's edge, though by this method it first traps itself in this crystal, by 0.37 eV, which would lower the zero-phonon line by as much. In our tests in GaN, this method's emission peaks were 0.15 to 0.9 eV too low.", "By this method a hole also traps itself in the perfect crystal, by 0.34 eV, so no more than the rest of its depth binds it to the defect.", "With the Fermi level less than 1.44 eV below the conduction-band bottom its energy is below zero, so it would form until it had pushed the Fermi level back.", "Only the nearest neighbours are listed, so longer bonds may be left out. HSE06 often makes so wide a gap too narrow, by a few tenths of an eV or, in the widest, by over 2 eV, so levels may lie further from one edge or both than is given, and one just inside the true gap may be missed. The edges' error also passes into the formation energies of charged states, and of those with a shallow or localised carrier."]}, "run_times": {"this_property": ["Our DFT code, r²SCAN single point, 2 runs (18 atoms): 21 s (72 k-points) and 22 s (24 k-points) on 4 vCPUs (AMD EPYC).", "Our DFT code, r²SCAN single point with band energies (18 atoms, 24 k-points, bands at 49 k-points): 18 s on 16 vCPUs (AMD EPYC).", "Our DFT code, r²SCAN single point with band energies (18 atoms, 24 k-points, bands at 8 k-points): 21 s on 4 vCPUs (AMD EPYC).", "Our DFT code, HSE06 single point (18 atoms, 32 k-points): 1.9 min on 32 vCPUs (Intel Xeon).", "Our DFT code, r²SCAN single point with band energies (18 atoms, 45 k-points, bands at 4 k-points): 22 s on 4 vCPUs (Intel Xeon).", "Our DFT code, r²SCAN DFPT Γ-point phonons, permittivity and Born charges with their ground state (18 atoms, 36 k-points, further k-points of its own for the field's response): 56 s on 16 vCPUs (AMD EPYC).", "Our DFT code, r²SCAN DFPT Γ-point phonons with their ground state (18 atoms, 120 k-points): 73 s on 16 vCPUs (AMD EPYC).", "pydefect, finite-size charge corrections, 19 runs: 2 to 6 s each on 4 vCPUs (AMD EPYC), summing to 65 s.", "Its runs, timed or not, include those on the perfect crystal, and any on an element, but not those behind its hull of competing phases."]}}